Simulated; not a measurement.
{"fragment": "CHCCHCHC", "formula": "C5H3", "face": "Ru(10-11)", "about": "Part of a network of reactions for the thermal atomic layer deposition of Ru on itself. The slab was cut from the crystal at rev-vdW-DF2's lattice (a = 2.711, c = 4.276 Å), and is 6.5 Å thick, with its lowest 50% of atoms held. In rev-vdW-DF2 its surface energy is 10% above that of the lowest face that was tried, (0001). In rev-vdW-DF2's tests of this slab with Cl, CO and an adatom, a finer k-mesh than the energies' moved an energy of adsorption by up to 0.02 eV (1.0%), a wider cell (where the site was the same) by 0.008 eV (0.4%), and more held layers by 0.09 eV (4.8%), where the percentages are of those energies' mean size.", "method": "Plane-wave PAW DFT. rev-vdW-DF2 made the structures and vibrations, from starts that learned potentials proposed, and r²SCAN+rVV10, optB88-vdW and RPBE are single points on those structures. optB88-vdW is close kin to rev-vdW-DF2, so their agreement shows little, and RPBE has no dispersion, so it binds large fragments too weakly. A star marks what is adsorbed. Each fragment is alone in its cell on a clean face, where a film that grows is crowded and rough. Energies are electronic, with no zero-point energy unless they say so. The slab is Ru56, with its lowest 28 atoms held, in a cell of 0.93 nm² by 22.5 Å, with a dipole correction. Its k-mesh is 2×2 shifted for structures and 3×3 for energies, which are extrapolated from a Gaussian smearing of 0.2 eV. Each energy had a search for lower electronic states. rev-vdW-DF2's also tested for a magnet, and the other methods have spin only where it found one. Free molecules and solids were relaxed in rev-vdW-DF2 too, in cells and meshes of their own, and each method has one cutoff for them and the slab. Atoms count as bonded within 1.22 times the sum of their covalent radii plus 0.1 Å, and hollows of different stacking aren't told apart. Wavenumbers are with the slab held still, so by the reduced mass the stretch of a bond to one of its atoms is too low, by up to about half where that atom is much the lighter.", "search": "The learned potential PET-MAD relaxed 112 starts, which were made by docking it at random sites. It then tried 96 changes to the lowest. Another learned potential relaxed 144 more starts. DFT relaxed 5 of the proposed structures.", "known_errors": ["Against 9 binding energies of H, O and small molecules on Ru, Rh and Ir, derived from measurements, the mean absolute error was 0.33 eV (29% of the mean size) in rev-vdW-DF2, 0.49 (43%) in r²SCAN+rVV10, 0.33 (29%) in optB88-vdW and 0.29 (25%) in RPBE. In rev-vdW-DF2, all of them were too strong. RPBE's error is mostly that of NH₃ and two alkanes, which it binds too weakly or not at all. In rev-vdW-DF2, 7 differences between them of over 0.2 eV (0.61 on average) were 25% off, and 100% had the right sign. So rev-vdW-DF2 missed our pass mark (0.2 eV and 25%, with differences under 50% off and 85% right in sign). Trends between faces are barely tested. No measured case had a halogen, a precursor or a large ligand, or was on Mo or a compound.", "A random 75 early fragments were searched again, about three times as hard and from another seed. In rev-vdW-DF2 that found a state over 0.1 eV lower (3% of a mean formation energy) in 6 of them, by at most 0.8 eV. The larger ones among them had had about 50 to 65 starts on PET-MAD, where later ones have 112."], "first_starts_that_became_something_else_on_PET-MAD": {"cyclo[CCHCCHCH]*": 2, "cyclo[C(CH)CCHCH]*": 1, "cyclo[CCH(CCH)CH]*": 1, "CCHCHCC* + H*": 1}, "formation_energy_eV": {"reaction": "5 CH4(g) → CHCCHCHC* + 8.5 H2(g)", "rev-vdW-DF2": 3.76, "r²SCAN+rVV10": 4.26, "optB88-vdW": 3.99, "RPBE": 5.61, "range": "1.85 eV, 42% of their mean size (0.50 eV without RPBE)", "signs": "agree"}, "in_rev-vdW-DF2": {"bonded": "C to 4 Ru; C to 1 Ru (×2); C to 2 Ru (×2)", "bonds_to_the_slab_Å": {"C1–Ru(s)": [2.11, 2.12, 2.14, 2.23], "C2–Ru(s)": [2.21], "C4–Ru(s)": [2.41], "C6–Ru(s)": [2.02, 2.25], "C7–Ru(s)": [2.09, 2.13]}, "own_bonds_Å": {"C1–C2": 1.45, "C2–H3": 1.09, "C2–C4": 1.43, "C4–H5": 1.1, "C4–C6": 1.46, "C6–C7": 1.41, "C7–H8": 1.1}, "bader_charge_e": -1.1, "bader_charges_e": {"C1": -0.56, "C2": -0.07, "H3": 0.06, "C4": -0.08, "H5": 0.06, "C6": -0.25, "C7": -0.32, "H8": 0.06}, "work_function_eV": {"clean": 5.2, "with_it": 4.56}, "d_band_centre_of_the_bonded_atoms_when_clean_eV": -1.38, "largest_move_of_a_slab_atom_Å": 0.14, "wavenumbers_cm-1": "175 204 286 301 332 401 443 483 497 566 677 722 784 863 916 1016 1059 1114 1247 1312 1356 3006 3023 3056", "poses_and_their_eV_above_it_on_the_structures_mesh": [["C to 4 Ru; C to 1 Ru (×2); C to 2 Ru (×2)", 0.0], ["C to 4 Ru; C to 1 Ru (×2); C to 2 Ru (×2)", 0.03], ["C to 4 Ru; C to 2 Ru (×2)", 0.12], ["C to 4 Ru; C to 1 Ru (×2); C to 3 Ru (×2)", 0.16], ["C to 3 Ru; C to 2 Ru (×2)", 0.31]], "structure_Å": "C1 0.00 0.00 0.91; C2 -0.50 0.76 2.04; H3 -1.18 0.34 2.78; C4 -0.15 2.14 2.09; H5 -0.58 2.78 2.87; C6 1.04 2.55 1.35; C7 2.15 3.40 1.55; H8 2.38 3.94 2.47; Ru(s) 1.29 1.38 -0.27; Ru(s) 1.28 -1.27 -0.21; Ru(s) -1.37 -1.34 0.04; Ru(s) -1.36 1.45 0.13; Ru(s) 1.26 4.11 -0.25; Ru(s) 3.51 2.79 0.08"}, "run_times": ["a search for a fragment's poses with the learned potential PET-MAD (64 atoms): 586 s on 16 vCPUs (Intel Xeon).", "relaxations with a learned potential, and not DFT (64 atoms): 16 s on one shared H100.", "rev-vdW-DF2 relaxation of a slab, 6 runs (56 to 64 atoms): 27 to 177 s each on 16 vCPUs (AMD EPYC, Intel Xeon).", "rev-vdW-DF2 single point on a slab, with a search for lower electronic states, 3 runs (56 to 64 atoms): 19 to 648 s each on 16 vCPUs (AMD EPYC, Intel Xeon).", "r²SCAN+rVV10 single point on a slab, with a search for lower electronic states, 2 runs (56 to 64 atoms): 134 to 288 s each on 16 vCPUs (AMD EPYC, Intel Xeon).", "optB88-vdW single point on a slab, with a search for lower electronic states, 2 runs (56 to 64 atoms): 39 to 45 s each on 16 vCPUs (AMD EPYC).", "RPBE single point on a slab, with a search for lower electronic states, 2 runs (56 to 64 atoms): 28 to 65 s each on 16 vCPUs (AMD EPYC, Intel Xeon).", "rev-vdW-DF2 force constants of an adsorbate by finite differences in the DFT code, 2 runs (64 atoms): 223 to 245 s each on 16 vCPUs (AMD EPYC)."]}